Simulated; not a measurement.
{"formula": "V5Sb4", "space_group": "I4/m", "property": "relaxed structure and formation energy", "method": {"name": "r²SCAN", "program": "dft", "known_error": "On magnetic metals in our tests, it missed measured formation enthalpies by 0.08 eV per atom and volumes by 2% on average. Its competing phases and elements may have used one too. Put on one zero, their energies agreed within 0.13 meV per atom in nine of ten, but about one magnetic run in fifty ended in another state."}, "notes": ["A learned potential took the relaxation's first steps, and DFT finished it. No distortion of lower symmetry was looked for, except any that an order of spins or orbitals brings, so the crystal may be unstable against one.", "The values with spin–orbit coupling rest on a further run, with no atom moved and the spins started along c. All the others leave it out.", "The hull is built from a list of measured and predicted phases of these elements, in the same method. Most of those were relaxed by a learned potential and then loosely by DFT, which in a few left the potential's cell as it was.", "In our tests the cohesive energies of 22 transition metals missed by 0.4 eV per atom on average, and a compound carries its elements' errors in proportion.", "The states at the Fermi level are averaged over about 0.1 eV.", "A label such as V1 counts that element's sites, in the structure's order.", "The formation energy is relative to bcc V and rhombohedral Sb.", "Our list of phases has no other structure of this formula, so none was compared.", "r²SCAN can give a metal moments that are too large, or that the real one lacks, and can choose the wrong order.", "r²SCAN's large moments on V made several metals' volumes over 5% too large in our tests."], "caution": "Some of these results are doubtful; see the notes after them.", "structure": {"cell": {"a": 10.223, "c": 3.531}, "sites": [["V", "2a", 0, 0, 0], ["V", "8h", 0.31, 0.3916, 0], ["Sb", "8h", 0.0695, 0.2779, 0]], "relaxed_in": "r²SCAN", "before_relaxation": {"source": "a calculated one from the Materials Project", "space_group": "I4/m", "cell": {"a": 9.86, "c": 3.468}, "sites": [["V", "2a", 0, 0, 0], ["V", "8h", 0.3183, 0.3884, 0], ["Sb", "8h", 0.0649, 0.288, 0]]}}, "values": {"formation_energy_eV_per_atom": -0.21, "energy_above_hull_meV_per_atom": 65, "cohesive_energy_eV_per_atom": 3.94, "band_gap_eV": 0.0, "states_at_fermi_level_per_eV_per_atom": 0.31, "unenhanced_sommerfeld_coefficient_mJ_per_K2_per_mol_of_atoms": 0.72, "density_g_per_cm3": 6.68, "volume_Å3_per_atom": 20.5, "magnetic_order": "ferrimagnetic", "kind_of_order_is_decided_in_this_method": true, "net_moment_μB_per_formula_unit": 5.75, "formation_energy_with_spin_orbit_eV_per_atom": -0.209, "band_gap_with_spin_orbit_eV": 0.0, "states_at_fermi_level_with_spin_orbit_per_eV_per_atom": 0.32, "dimensions_of_bonding": 3, "is_polar": false, "nearest_neighbours_Å": {"V–Sb": 2.69, "V–V": 2.85}, "neighbours": {"V1": "8 V at 2.85 Å and 4 Sb at 2.93 Å [cuboctahedron]", "V2": "5 Sb (2 at 2.69, 1 at 2.72 and 2 at 2.76 Å) and 4 V (2 at 2.85 and 2 at 3.16 Å)", "Sb": "6 V at 2.69 to 2.93 Å"}, "shortest_distances_of_other_pairs_Å": {"Sb–Sb": 3.53}, "lowest_mixture_of_other_formulas": [{"formula": "VSb", "space_group": "Cmcm", "share_of_atoms": 0.778, "formation_energy_eV_per_atom": -0.275, "structure_is_from": "the Materials Project"}, {"formula": "V3Sb", "space_group": "Pm-3n", "share_of_atoms": 0.222, "formation_energy_eV_per_atom": -0.278, "structure_is_from": "the Materials Project"}], "energy_above_that_mixture_meV_per_atom": 65}, "notes_on_the_results": {"notes": ["Against the structure on which the magnetic orders were first compared, the lowest one's relaxation strains the crystal by up to 2.4% and shifts atoms by up to 0.08 Å."]}, "run_times": {"relaxation_and_ground_state": ["r²SCAN single point, 3 runs (9 atoms, spin-polarised): from 59 s (320 k-points, light settings) to 1.7 min (81 k-points) on 4 vCPUs (AMD EPYC), summing to 3.7 min.", "r²SCAN single point, 5 runs (spin-polarised, light settings): from 20 s (18 atoms, 162 k-points) to 2.9 min (9 atoms, 324 k-points) on 16 vCPUs, summing to 6.1 min.", "r²SCAN relaxation, 5 runs (spin-polarised): from 16 s to 48 s (both of those: 9 atoms, 324 k-points, 7 steps) on 16 vCPUs (AMD EPYC), summing to 2.3 min.", "r²SCAN single point, 5 runs (9 atoms, light settings): from 11 s (324 k-points) to 21 s (324 k-points, spin-polarised) on 4 vCPUs (AMD EPYC), summing to 86 s.", "r²SCAN single point, 18 runs (spin-polarised): from 9 s (9 atoms, 324 k-points, light settings) to 59 s (18 atoms, 160 k-points, light settings) on 16 vCPUs, summing to 6.7 min.", "r²SCAN single point with band energies (9 atoms, 648 k-points, bands at 180 k-points, spin-polarised): 20 s on 16 vCPUs (AMD EPYC).", "r²SCAN single point with density of states (9 atoms, 135 k-points, 1,080-point k-mesh for the density of states, spin-polarised): 10 s on 16 vCPUs (AMD EPYC).", "r²SCAN+SOC single point with density of states (9 atoms, 135 k-points, 1,080-point k-mesh for the density of states): 1.9 min on 16 vCPUs (AMD EPYC).", "Together these used 5.0 vCPU-hours."]}}